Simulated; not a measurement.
{"formula": "Na2In2GeSe6", "space_group": "Cc", "property": "relaxed structure and ground state", "method": {"name": "BEEF-vdW", "program": "VASP 6.6.1", "in_general": "The crystal is relaxed with density functional theory in VASP, a plane-wave PAW code, using BEEF-vdW, a nonlocal van der Waals functional that was trained on molecules, solids and surfaces, with spin. DFT starts from a learned potential's guess (PET-MAD or PET-OMat) where that lies near the starting structure, and from the starting structure too where the guess goes far. A few collinear magnetic orders are tried wherever a moment survives, and the relaxation keeps the starting symmetry unless such an order lowers it. All this is at 0 K, for perfectly ordered crystals, without zero-point energy, spin–orbit coupling or a Hubbard U. VASP gives the energies, forces and stresses, and our own optimiser moves the atoms and the cell, with the stress corrected for the finite cutoff."}, "structure": {"cell": {"a": 12.986, "b": 8.342, "c": 13.204, "beta": 108.7}, "sites": [["Na", "4a", 0, 0.076, 0], ["Na", "4a", 0.221, 0.2898, 0.6777], ["In", "4a", 0.041, 0.4192, 0.3174], ["In", "4a", 0.3596, 0.0576, 0.0143], ["Ge", "4a", 0.2949, 0.2228, 0.2576], ["Se", "4a", 0.0238, 0.2775, 0.4894], ["Se", "4a", 0.2171, 0.0004, 0.8198], ["Se", "4a", 0.2187, 0.2435, 0.0682], ["Se", "4a", 0.2528, 0.4599, 0.3415], ["Se", "4a", 0.4195, 0.2037, 0.633], ["Se", "4a", 0.4891, 0.2305, 0.3052]], "relaxed_in": "BEEF-vdW", "starting_structure": "a measured one from the Crystallography Open Database", "before_relaxation": {"space_group": "Cc", "cell": {"a": 12.707, "b": 8.116, "c": 12.76, "beta": 108.7}, "sites": [["Na", "4a", 0, 0.0736, 0], ["Na", "4a", 0.2173, 0.317, 0.6601], ["In", "4a", 0.0325, 0.4233, 0.3082], ["In", "4a", 0.3487, 0.0663, 0.0032], ["Ge", "4a", 0.2877, 0.2244, 0.2525], ["Se", "4a", 0.0147, 0.2762, 0.4789], ["Se", "4a", 0.208, 0.006, 0.8069], ["Se", "4a", 0.2128, 0.2582, 0.0606], ["Se", "4a", 0.2452, 0.4588, 0.341], ["Se", "4a", 0.4122, 0.1953, 0.6214], ["Se", "4a", 0.4817, 0.2344, 0.2987]]}}, "values": {"volume_Å3_per_atom": 30.79, "density_g_per_cm3": 4.03, "formation_energy_eV_per_atom": -0.702, "band_gap_eV": 1.42, "least_direct_gap_eV": 1.43, "magnetic_order": "none"}, "measured": ["Measured at an unlisted temperature: a = 12.707 Å, b = 8.116 Å, c = 12.760 Å and β = 108.70° (Zhou et al., Dalton Transactions, 2016; COD 7038848). The relaxed volume is 8.7% larger. In the measured cell, the relaxed fractional coordinates put every atom within 0.26 Å of its measured place."], "notes_on_the_results": {"notes": ["Relaxed Na₂In₂GeSe₆: space group Cc, 22 atoms in the primitive cell, 30.79 Å³ per atom, 4.03 g/cm³", "Neighbours: Na1 has 5 Se at 2.95 to 3.23 Å [distorted NaSe₅ trigonal bipyramid]. Na2 has 4 Se (1 at 2.91, 2 at 2.94 and 1 at 3.07 Å) [NaSe₄, with angles of 97 to 122°]. In1 and In2 have 4 Se at 2.63 to 2.69 Å [InSe₄ tetrahedron, angles 92 to 116°]. Ge has 4 Se at 2.38 to 2.41 Å [GeSe₄ tetrahedron, angles 103 to 117°]. Se1 and Se5 have 2 In at 2.63 to 2.65 Å and 2 Na at 2.91 to 2.97 Å. Se2, Se3 and Se6 have 1 Ge at 2.38 to 2.40 Å, 1 In at 2.66 to 2.68 Å (Ge–Se–In 99 to 103°) and 1 Na at 3.00 to 3.07 Å. Se4 has 1 Ge at 2.41 Å, 1 In at 2.69 Å and 2 Na at 2.94 and 3.23 Å. The shortest In–Ge distance is 3.83 Å and Na–Ge 3.83 Å.", "DFT ends in this structure both from the starting structure and from a learned potential's guess.", "Formation energy: −0.702 eV per atom, from bcc Na (space group Im-3m), tetragonal In (space group I4/mmm), Ge (space group Fd-3m) and trigonal Se (space group P3_121).", "Magnetism: no moments survive from a start with parallel spins.", "Band gap (BEEF-vdW): 1.42 eV, indirect, from a point near k = (0, 0.17, 0) to Γ. At their nearest, the two edges' k-points lie 0.13 Å⁻¹ apart. The least direct gap is 1.43 eV, at Γ. Here k is in the reciprocal axes of the conventional cell."]}, "run_times": {"this_calculation": ["The learned potential PET-MAD, first guess at the structure, which DFT may not use (22 atoms): 12 s on 4 vCPUs (AMD EPYC).", "VASP, BEEF-vdW single point, 3 runs (22 atoms): from 2.0 min (9 k-points, spin-polarised, light settings) to 3.2 min (15 k-points, spin-polarised, light settings) on 32 vCPUs, summing to 8.2 min.", "The learned potential PET-OMat, finite-difference Hessian to precondition DFT's relaxation, 2 runs (22 atoms): 12 to 13 s each on 4 vCPUs.", "VASP, BEEF-vdW relaxation, 2 runs (22 atoms, 9 k-points): 5.0 min (5 steps) and 5.5 min (7 steps) on 32 vCPUs.", "VASP, BEEF-vdW single point with band energies (22 atoms, 18 k-points, bands at 70 k-points): 13 min on 32 vCPUs (AMD EPYC).", "Together these used 17 vCPU-hours."]}}